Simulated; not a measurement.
{"property": "core-level binding energies and their shifts (XPS)", "surface": "fluorinated wurtzite ZnO(10-10), with 11.9 F per nm²", "species": "EtOH (ethanol), adsorbed whole. Its O is bonded to 1 Zn of the surface. It donates 1 hydrogen bond.", "structure_from": "r²SCAN+rVV10 in our DFT code relaxed it, after a search with a learned potential. It's the lowest structure found in which the adsorbate stays whole, and its reactions, which may lead lower, weren't searched for. In that functional it lies at -1.13 eV from the clean slab and the free adsorbate.", "series": ["Core levels after adsorption of water and the alcohols, ROH, on fluorinated wurtzite ZnO(10-10), with 11.9 F per nm², changing the group R", "Core levels after adsorption of ethyl compounds, EtX, on fluorinated wurtzite ZnO(10-10), with 11.9 F per nm², changing the head group X", "Core levels after adsorption of EtOH on fluorinated crystalline oxides, changing the oxide", "Core levels after adsorption of EtOH on wurtzite ZnO(10-10), changing how the surface is ended"], "slab": "The slab was cut from the bulk crystal, with 4 bilayers, of which the lowest 2 are held. Some of the top layer's O were each exchanged for two F, at places that were sought with the learned potential PET-MAD and ranked in r²SCAN+rVV10. That layer is an oxyfluoride, with about a quarter of the F below the surface. Its back has the same ending, which is held too. Here its cell has 32 F, 64 Zn, 49 O, 2 C and 6 H in all, on 1.34 nm², which makes 0.75 of the added species per nm². The clean face is metastable, as a rearranged form of a slab of 144 atoms lies about 1.6 eV lower in r²SCAN+rVV10.", "definition": "A binding energy is the energy that takes one electron out of that atom's core shell, with the other electrons relaxed and the nuclei held, as in the main line of an X-ray photoelectron spectrum (XPS). It counts from the clean face's vacuum level, with the substrate's own lines held where they are on the clean face, as spectra are aligned in practice. A measured spectrum counts from the sample's Fermi level, and so lies several eV lower, so it's the distances between the lines here, the substrate's included, that compare with one. A shift is this line less the other, so that a positive one is a higher binding energy. Its initial-state part is the change in the depth of the shell's Kohn–Sham level without a hole, and its final-state part is the rest, which is negative where the hole is better screened. Satellites, multiplets and vibrations are left out.", "method": "Plane-wave PAW DFT in VASP 6.6.1, in r²SCAN, HSE06 and PBEsol, all on that one structure, with a cutoff of 450 eV, real-space projectors, Gaussian smearing of 0.05 eV, the Γ point, and the Coulomb kernel cut off across the vacuum. The PAW files are F, Zn, O, C and H. Each energy is the difference of two self-consistent total energies, with and without the hole (ΔSCF). The hole is spherical and has no spin, and the rest of the core is frozen. The runs have no spin. The electron leaves the slab. Our own classical correction turns the thin slab, with a hole in every cell, into a thick solid with one hole. It treats the hole as a charge in a layered dielectric (after Komsa and Pasquarello, Phys. Rev. Lett. 110, 095505, 2013), whose permittivity is the slab's own answer to a field in r²SCAN. With a hole the bands' fillings are held, with few or no empty bands, so VASP's warnings of too few bands and of their order are expected. The energy is minimised until a step gains under 3 meV, or for at most 16 steps (twice, if those still gain over 30), in PBEsol from the ground state's orbitals, and then in each other functional from the last one's. That aims at the state which grows out of the ground state, though where the hole pulls an empty level down, electrons can drift into it. Charges are Bader's, from critic2, and count the hole's own. They're only a rough guide to a shift, since a hole makes its atom's basin swell, and the border between two atoms of one element moves easily. So a species' gain of Bader electrons overstates what the hole draws from the slab, most of all where its atom is bonded to the surface. A bond here is a distance within about 0.4 Å of the sum of two covalent radii.", "scale": "The calculation gives only differences, so each functional is made to match one measured line of each element, which no shift depends on: O 1s at 539.9 eV in H2O gas (as given by Ozaki et al., 2016); C 1s at 290.84 eV in CH4 gas (as given by Wang and Chong, 2025); Zn 2p3/2 at 1021.8 eV from the Fermi level in zinc (as given by the X-Ray Data Booklet), with HSE06 made to match r²SCAN on ZnMe2 gas instead. ", "known_errors": "Our lab check was on OH, water and small molecules on oxides, half of them on TiO₂. r²SCAN missed 14 measured shifts between two lines of one element in one sample by 0.30 eV on average, or 11% of their mean size (HSE06 by 0.31 eV and PBEsol by 0.29 eV), and by 1.1 at most, and had the right sign in 14 of the 14 of 0.2 eV or more. It missed 4 distances between lines of unlike elements by 0.34 eV on average, or 0.16% (HSE06 by 0.26 eV and PBEsol by 0.53 eV), and by 0.5 at most. That met our own marks. It had no case like this one, with such a species on this sort of substrate, so these values' errors may be larger. The scale of Zn is set in a metallic crystal, and carries over to other materials less well. On such scales r²SCAN's binding energies of gases were off from measurements by -0.1 to +0.1 eV for Sn, -1.2 to -0.3 eV for Ti, -1.1 to -0.3 eV for Cr, +0.3 to +0.4 eV for Fe and +0.2 to +0.9 eV for Co (at most 0.3%), and no other element was tested. A distance between such a line and another element's has that error too, and shifts between like compounds should be surer. On the molecules by which we chose the PAW files, r²SCAN's shifts differed on average from those of all-electron PySCF, whose whole core relaxes, by 0.03 eV for O (2%; 8 molecules; 0.05 eV in the final-state part alone), 0.05 eV for C (1%; 10 molecules; 0.03 eV in the final-state part alone) and 0.14 eV for Zn (6%; 3 molecules; 0.29 eV in the final-state part alone). In tests on a few insulators and semiconductors, a line moved by 0.03 eV on average and 0.16 at most with the holes twice as far apart, at the same coverage (21 holes, in PBEsol); by 0.03 eV on average and 0.10 at most with a thicker slab (9 holes, in PBEsol); by 0.01 eV on average and 0.08 at most with a finer k-mesh (15 holes, in PBEsol); by 0.03 eV on average and 0.13 at most with a cutoff of 600 eV and exact projectors (9 holes, in r²SCAN). Between our thin slabs of one compound, the distance of the substrate's own lines from each other varies by up to about 0.4 eV (0.7 in SrTiO₃). No shift of a surface species from a free molecule was checked against measurements, and such a one also has the error of the face's vacuum level. The lines are for this coverage, and include the field of the species in the other cells. In three PBEsol tests outside metals, a quarter of the coverage moved a line by 0.14 to 0.37 eV, or 14 to 27% of the species' change to the vacuum level. A line also depends on its structure: bonds 0.02 Å shorter moved one molecule's Hf 4f by 0.22 eV.", "substrate": {"about": "Its own lines are of a hole on one atom near the clean slab's middle, which is only 6 Å under its outermost atoms, moved by their initial-state shifts to the mean of that element's atoms there.", "binding_energy_eV": {"Zn 2p3/2": {"r²SCAN": 1027.9, "HSE06": 1028.14, "PBEsol": 1027.7}, "O 1s": {"r²SCAN": 537.17, "HSE06": 537.24, "PBEsol": 537.19}}, "standard_deviation_of_those_atoms'_levels_in_r²SCAN_eV": {"Zn": 0.08, "O": 0.09}, "electronic_permittivity_in_the_slab's_middle_in_r²SCAN": 4.3, "change_of_the_vacuum_level_from_the_clean_face's_in_r²SCAN_eV": -0.51}, "lines": [{"line": "O 1s", "atom": "O1", "which_is": "O in EtOH, bonded to H and C, and to Zn of the surface", "atoms_like_it_with_itself": 1, "bond_lengths_ang": {"H": [1.0], "C": [1.45], "surface Zn": [2.01]}, "hydrogen_bonds": ["donated to O, 1.63 Å from the H"], "height_over_the_clean_face's_outermost_heavy_atom_ang": 0.0, "binding_energy_eV": {"r²SCAN": 538.77, "HSE06": 538.84, "PBEsol": 538.72}, "shifts": [{"from": "the substrate's own line", "eV": {"r²SCAN": 1.6, "HSE06": 1.59, "PBEsol": 1.53}, "initial-state_part_in_r²SCAN_eV": 0.05, "final-state_part_in_r²SCAN_eV": 1.55}, {"from": "free EtOH's O bonded to H and C", "eV": {"r²SCAN": 0.01, "HSE06": 0.08, "PBEsol": -0.11}, "initial-state_part_in_r²SCAN_eV": 2.04, "final-state_part_in_r²SCAN_eV": -2.03}], "in_r²SCAN": {"bader_charge_without_and_with_the_hole_e": [-1.24, -0.76], "species'_gain_of_bader_electrons_with_the_hole": 0.21, "correction_for_the_hole's_images_already_included_eV": 2.81}}, {"line": "C 1s", "atom": "C2", "which_is": "C in EtOH, bonded to 2 H, O and C", "atoms_like_it_with_itself": 1, "bond_lengths_ang": {"H": [1.09, 1.09], "O": [1.45], "C": [1.51]}, "height_over_the_clean_face's_outermost_heavy_atom_ang": 1.4, "binding_energy_eV": {"r²SCAN": 292.43, "HSE06": 292.57, "PBEsol": 292.31}, "shifts": [{"from": "free EtOH's C bonded to 2 H, O and C", "eV": {"r²SCAN": 0.09, "HSE06": 0.19, "PBEsol": -0.05}, "initial-state_part_in_r²SCAN_eV": 1.27, "final-state_part_in_r²SCAN_eV": -1.18}], "in_r²SCAN": {"bader_charge_without_and_with_the_hole_e": [0.4, -0.59], "species'_gain_of_bader_electrons_with_the_hole": 0.13, "correction_for_the_hole's_images_already_included_eV": 3.0}}, {"line": "C 1s", "atom": "C3", "which_is": "C in EtOH, bonded to 3 H and C", "atoms_like_it_with_itself": 1, "bond_lengths_ang": {"H": [1.09, 1.09, 1.09], "C": [1.51]}, "height_over_the_clean_face's_outermost_heavy_atom_ang": 1.9, "binding_energy_eV": {"r²SCAN": 290.83, "HSE06": 290.91, "PBEsol": 290.73}, "shifts": [{"from": "free EtOH's C bonded to 3 H and C", "eV": {"r²SCAN": 0.09, "HSE06": 0.17, "PBEsol": -0.03}, "initial-state_part_in_r²SCAN_eV": 1.15, "final-state_part_in_r²SCAN_eV": -1.06}], "in_r²SCAN": {"bader_charge_without_and_with_the_hole_e": [0.07, -1.12], "species'_gain_of_bader_electrons_with_the_hole": 0.1, "correction_for_the_hole's_images_already_included_eV": 3.07}}, {"line": "Zn 2p3/2", "atom": "Zn4", "which_is": "surface Zn bonded to O and 2 F, and to O of the species", "atoms_like_it_with_itself": 1, "bond_lengths_ang": {"O": [1.91], "F": [2.0, 2.07], "species O": [2.01]}, "height_over_the_clean_face's_outermost_heavy_atom_ang": -0.9, "binding_energy_eV": {"r²SCAN": 1027.85, "HSE06": 1028.06, "PBEsol": 1027.64}, "shifts": [{"from": "the substrate's own line", "eV": {"r²SCAN": -0.05, "HSE06": -0.08, "PBEsol": -0.06}, "initial-state_part_in_r²SCAN_eV": -0.76, "final-state_part_in_r²SCAN_eV": 0.71}], "in_r²SCAN": {"bader_charge_without_and_with_the_hole_e": [1.41, 2.01], "correction_for_the_hole's_images_already_included_eV": 2.63}}], "agreement_of_the_functionals": {"shifts_whose_sign_they_agree_on": 1, "shifts_whose_sign_they_disagree_on": 0, "other_shifts_within_0.1_eV_of_zero_in_one_or_more": 4, "their_mean_span": "0.15 eV, or 40% of the shifts' mean size"}, "clean_face's_top_atoms'_binding_energies_in_r²SCAN_eV": ["Zn bonded to 2 O and 2 F, 1.2 Å deep: 1028.17", "O bonded to 3 Zn, 1.8 Å deep: 536.53", "Zn bonded to 3 F and O, 1.4 Å deep: 1028.73", "Zn bonded to 3 O and F, 2.6 Å deep: 1027.94", "O bonded to 4 Zn, 2.6 Å deep: 536.99"], "structure": {"about": "In Å, with z along the outward normal. The atoms with lines are numbered, and the rest of the species and the slab's nearest atoms follow.", "cell_ang": [[12.903, 0.0, 0.0], [0.0, 10.392, 0.0], [0.0, 0.0, 26.0]], "atoms": ["O1 0.00 0.00 0.00", "C2 -0.39 -0.09 1.40", "C3 -0.35 -1.52 1.86", "Zn4 -0.22 1.76 -0.94", "H 0.63 -1.97 1.71", "H -1.09 -2.13 1.32", "H -0.60 -1.58 2.92", "H -1.38 0.35 1.51", "H 0.34 0.53 1.93", "H -0.36 -0.77 -0.52", "O -0.50 -1.75 -1.81", "O -0.50 3.45 -1.77", "F 1.49 2.23 -0.02", "F -2.23 1.52 -0.49", "O 1.23 0.95 -2.53", "F 1.30 -3.64 -0.05", "Zn 1.02 -0.94 -2.65", "F -2.02 -3.95 -0.56", "Zn -1.99 -1.21 -2.77", "Zn -0.23 -3.58 -1.26", "Zn 2.69 1.53 -1.34", "F -2.36 0.73 -2.96", "Zn 0.99 4.18 -2.64", "Zn -1.99 3.95 -2.72", "F 2.75 -1.80 -1.98"]}, "run_times": ["the ground state of a slab in VASP, in PBEsol and then r²SCAN and then HSE06, with its answer to a field (153 atoms): 3,955 s on 16 vCPUs (Intel Xeon).", "a core hole of a slab in VASP, in PBEsol and then r²SCAN and then HSE06, 4 runs (153 atoms): 2,840 to 3,403 s each on 16 vCPUs (Intel Xeon)."]}